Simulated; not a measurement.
{"film": "amorphous Ta₂O₅", "guest": "Cu", "charge": "+2", "method": "Plane-wave PAW DFT in our DFT code, at Γ, in fixed periodic cells with one added atom of the guest. Many starts were proposed by a learned potential, and r²SCAN found every structure here, with a cutoff of 330 eV, coarse grids and a held total spin. Energies are single points at those structures, with a free spin and the program's search for lower electronic states, in r²SCAN, r²SCAN+rVV10 and PBEsol at 570 eV, and in HSE06 and DD-PBE0 at 510 eV. (The cutoffs are smooth, and the program's warnings quote their upper ends, 10% higher.) Another method may prefer another site, spin or path than r²SCAN's. DD-PBE0 is PBE0 with 1/ε∞ of exact exchange, here 0.23. A full shell with a wide gap was tested for a magnetic state only in r²SCAN. There is no spin–orbit coupling, and no thermal or zero-point term. A cell's highest filled and lowest empty Kohn–Sham levels are given where they lie at the guest, shifted for its images, which can put them outside the gap.", "cells": "The film is modelled by 6 periodic cells, with no surface, which were chosen from 8 for a low energy and a wide gap. First the learned potential PET-MAD-S 1.6 quenched them from the melt at a median rate of about 70 K/ps, with springs to keep hot anions from pairing. r²SCAN, in an earlier build of our DFT code, then aged each by keeping whichever of over 100 local disturbances lowered it, and r²SCAN+rVV10 relaxed it to zero stress. This record uses 3 of them.", "check_against_measurements": "This film and charge haven't been checked. In the method's main check, which it missed, singly charged ions' barriers in SiO₂ and As₂Se₃ were about a quarter too low. Six looser comparisons were from 56% too low to 31% too high, and four disputed or doubtful measurements were missed by factors of 2 to 9.", "known_errors": "Cells' barriers scatter by a median 21% of their mean. A missed chain leaves a barrier too high, and a missed site too low. Searched twice as hard from another seed, 11 barriers under 2.8 eV moved by a mean of 7% (37% at worst). Higher ones are usually too high: 11 moved by a mean of 12% (39% at worst), mostly downwards. The RPA, at r²SCAN's structures, differed from 113 full shells' barriers by a mean of 4%, and VASP's r²SCAN from 14 barriers by 1%. In cells four times as large, 9 barriers at charge +1 moved by a mean of 1.4%, and 3 other saddles weren't found again. Real films have rarer and deeper traps, and other defects, than a few small cells do.", "film_alone": {"atoms_in_a_cell": {"O": 75, "Ta": 30}, "density_g_per_cm3": 7.82, "r²SCAN_permittivity_at_Γ_as_a_median_of_three_cells": {"static": 22.33, "optical": 4.35}, "gap_at_Γ_eV": {"r²SCAN": 3.74, "r²SCAN+rVV10": 3.73, "PBEsol": 3.27, "HSE06": 4.81, "DD-PBE0": 5.39}}, "definitions": "A cell's barrier is the highest top on the lowest chain of hops found that takes the guest from its lowest site to a site at least 10 Å away, and counts from the lowest site. The search, in r²SCAN, pulled the guest from the low sites in many directions, ran elastic bands between some of them, converged the saddles that mattered, and relaxed to both sides of each. The other methods were run only at the first site and r²SCAN's one or two highest tops, so they can miss their own highest. It's that atom's own barrier, with no field and no other defect. The charge is the whole cell's, and the barrier has no correction for its images. The film's strain energy is that of its atoms as they stand, with the guest taken away, over the untouched film. Its lasting change compares the last site with the first, each emptied and relaxed. Two of the film's atoms count as bonded up to 0.33 Å over their covalent radii's sum, unless both are Si, Ge, B or P and they share two or more N, O or C neighbours. A bond is listed as broken or made only if their distance also changes by over 0.5 Å, and a metal's contacts with metals, Si or Ge aren't listed.", "this_charge's_mean_energy_over_the_stablest_at_mid-gap_eV": {"r²SCAN": 0.0, "HSE06": 0.0}, "mean_barrier_eV": {"r²SCAN": 1.61, "r²SCAN+rVV10": 1.62, "PBEsol": 1.45, "HSE06": 1.63, "DD-PBE0": 1.63}, "methods_spread_percent_of_r²SCAN's": 11, "methods_agree_on_the_cells'_order": true, "rates": {"about": "log₁₀ of the rate a second of such a move, from each method's mean barrier, with an assumed prefactor of 10¹³ a second, no field, and the film and the charge unchanged. An error of 0.2 eV is 1.5 powers of ten at 400 °C.", "100 °C": {"r²SCAN": -8.7, "r²SCAN+rVV10": -8.9, "PBEsol": -6.6, "HSE06": -9.0, "DD-PBE0": -9.0, "r²SCAN's_slowest_and_fastest_cells": [-10.0, -7.9]}, "400 °C": {"r²SCAN": 0.9, "r²SCAN+rVV10": 0.9, "PBEsol": 2.1, "HSE06": 0.8, "DD-PBE0": 0.8, "r²SCAN's_slowest_and_fastest_cells": [0.3, 1.4]}}, "by_cell": {"cell 1": {"search": "404 pulls and 12 bands met 106 sites and 38 converged saddles, in 11,026 force calls, of which the last 3,717 gained little or nothing.", "barrier_eV": {"r²SCAN": 1.55, "r²SCAN+rVV10": 1.55, "PBEsol": 1.39, "HSE06": 1.56, "DD-PBE0": 1.55}, "r²SCAN": {"lowest_site": {"film's_bonds_changed": "none", "neighbours_Å": "O 1.87, O 1.92, O 2.00, O 2.02", "guest's_Bader_charge_e": 1.22, "cell's_moment_μB": 1.0, "guest's_Hirshfeld_moment_μB": 0.65, "highest_filled_level": {"over_the_film's_valence_edge_eV": 0.05, "share_on_the_guest": 0.33}, "lowest_empty_level": {"over_the_film's_valence_edge_eV": 1.92, "share_on_the_guest": 0.61}, "film's_strain_energy_eV": 1.99, "atoms_within_3.6_Å_of_the_guest_xyz": "O 0.97 1.27 0.97; O -0.41 -1.40 -1.24; O -0.58 1.62 -1.03; O 0.12 -0.88 1.82; O 2.05 -1.92 -0.18; O -1.97 0.57 2.08; O 2.06 1.54 -1.42; Ta 1.07 2.82 -0.31; Ta 1.24 0.60 2.76; Ta -1.79 -1.35 2.15; Ta 1.34 -2.10 -1.90; O -2.56 -0.03 -1.98; Ta -2.18 1.91 -2.07; Ta -1.73 -1.52 -2.75; O 2.04 -0.74 -2.86"}, "highest_top": {"distance_from_the_lowest_site_Å": 4.0, "film's_bonds_changed_since_then": "none", "neighbours_Å": "O 1.87, O 1.94, O 1.99, O 2.06", "guest's_Bader_charge_e": 1.19, "cell's_moment_μB": 1.0, "guest's_Hirshfeld_moment_μB": 0.64, "lowest_empty_level": {"over_the_film's_valence_edge_eV": 0.97, "share_on_the_guest": 0.61}, "film's_strain_energy_eV": 2.37, "atoms_within_3.6_Å_of_the_guest_xyz": "O -1.52 0.84 0.67; O 0.82 -1.38 -1.10; O 1.07 1.38 -0.96; O 0.25 -0.14 2.04; Ta -1.67 -0.84 1.94; Ta 2.09 -0.08 -1.74; O -1.64 -2.08 -1.07; O -0.69 -2.40 1.54; O 3.22 -0.02 -0.18; O -0.32 3.43 0.10; Ta -2.20 2.66 0.47; O -1.28 1.28 -3.05; O -3.22 -1.29 0.87"}, "hops": [{"top_eV": 1.38, "neighbours_at_the_top_Å": "O 1.90, O 1.92, O 1.93, O 2.46", "next_site_eV": 0.79, "neighbours_there_Å": "O 1.89, O 1.97, O 2.00, O 2.06, O 2.43, O 2.48", "guest_moves_Å": 3.4, "film's_largest_move_Å": 0.4, "lesser_sites_passed": 1}, {"top_eV": 1.55, "neighbours_at_the_top_Å": "O 1.87, O 1.94, O 1.99, O 2.06", "next_site_eV": 0.87, "neighbours_there_Å": "O 1.94, O 1.95, O 1.99, O 2.07", "guest_moves_Å": 3.1, "film's_largest_move_Å": 0.4, "lesser_sites_passed": 1}, {"top_eV": 1.5, "neighbours_at_the_top_Å": "O 1.88, O 1.90, O 2.12, O 2.31, O 2.40, O 2.57", "next_site_eV": 1.23, "neighbours_there_Å": "O 1.88, O 1.96, O 2.00, O 2.03", "guest_moves_Å": 3.3, "film's_largest_move_Å": 0.5, "lesser_sites_passed": 2}, {"top_eV": 1.4, "neighbours_at_the_top_Å": "O 1.90, O 1.91, O 1.96, O 2.47, O 2.52", "next_site_eV": 0.3, "neighbours_there_Å": "O 1.83, O 1.87, O 2.02, O 2.23", "guest_moves_Å": 3.4, "film's_largest_move_Å": 0.4, "lesser_sites_passed": 4}], "film's_bonds_changed_at_the_end": "none", "lasting_change_in_the_film_eV": 0.0}}, "cell 2": {"search": "161 pulls and 8 bands met 82 sites and 8 converged saddles, in 5,447 force calls, of which the last 3,955 gained little or nothing.", "barrier_eV": {"r²SCAN": 1.59, "r²SCAN+rVV10": 1.61, "PBEsol": 1.39, "HSE06": 1.6, "DD-PBE0": 1.61}, "r²SCAN": {"lowest_site": {"film's_bonds_changed": "none", "neighbours_Å": "O 1.92, O 1.92, O 1.94, O 1.98", "guest's_Bader_charge_e": 1.2, "cell's_moment_μB": 1.0, "guest's_Hirshfeld_moment_μB": 0.63, "highest_filled_level": {"over_the_film's_valence_edge_eV": 0.22, "share_on_the_guest": 0.36}, "lowest_empty_level": {"over_the_film's_valence_edge_eV": 2.16, "share_on_the_guest": 0.61}, "film's_strain_energy_eV": 2.05, "atoms_within_3.6_Å_of_the_guest_xyz": "O -0.70 -1.53 0.92; O 0.81 -1.21 -1.25; O 1.19 1.26 -0.88; O -1.51 0.95 0.86; Ta -2.36 -0.62 1.54; O 1.43 2.18 1.49; Ta 0.39 -2.99 -0.13; Ta 1.87 -0.08 -2.37; O -0.93 2.45 -1.61; Ta 0.88 3.07 -0.41; O 2.09 -2.38 0.64; O -1.75 0.15 -2.74; O -3.10 -1.38 -0.31; O -0.84 -3.00 -1.58; Ta -2.35 2.65 -0.12"}, "highest_top": {"distance_from_the_lowest_site_Å": 10.7, "film's_bonds_changed_since_then": {"made": {"Ta–O": 1}}, "neighbours_Å": "O 1.81, O 1.83, O 1.90, O 2.16", "guest's_Bader_charge_e": 1.21, "cell's_moment_μB": 1.0, "guest's_Hirshfeld_moment_μB": 0.64, "lowest_empty_level": {"over_the_film's_valence_edge_eV": 1.19, "share_on_the_guest": 0.6}, "film's_strain_energy_eV": 2.26, "atoms_within_3.6_Å_of_the_guest_xyz": "O -0.25 1.54 -0.93; O -0.08 -1.25 1.33; O 0.45 -0.57 -1.75; O 1.27 1.26 1.22; Ta -0.02 0.89 2.50; O -1.76 0.84 1.83; Ta 1.21 1.19 -2.24; O 1.94 -2.05 -0.23; O -2.62 -1.80 -0.19; Ta -1.74 -2.41 1.30; O 2.97 0.03 -1.68; Ta 1.45 -2.85 1.41; O 2.34 2.39 -1.30"}, "hops": [{"top_eV": 1.12, "neighbours_at_the_top_Å": "O 1.89, O 1.92, O 2.30, O 2.55", "next_site_eV": 0.33, "neighbours_there_Å": "O 2.00, O 2.03, O 2.04, O 2.08", "guest_moves_Å": 2.9, "film's_largest_move_Å": 0.5, "lesser_sites_passed": 1}, {"top_eV": 1.03, "neighbours_at_the_top_Å": "O 1.84, O 1.93, O 2.03, O 2.46", "next_site_eV": 0.76, "neighbours_there_Å": "O 1.81, O 1.81, O 1.96", "guest_moves_Å": 1.6, "film's_largest_move_Å": 0.5}, {"top_eV": 0.93, "top_is": "the highest point of a pull or a band, as no saddle converged", "neighbours_at_the_top_Å": "O 1.81, O 1.89, O 2.01, O 2.22, O 2.56", "next_site_eV": 0.49, "neighbours_there_Å": "O 1.85, O 1.86, O 1.97, O 2.04", "guest_moves_Å": 1.2, "film's_largest_move_Å": 1.0}, {"top_eV": 0.88, "top_is": "a site with next to no barrier beside it", "neighbours_at_the_top_Å": "O 1.89, O 1.92, O 2.05, O 2.34", "next_site_eV": 0.33, "neighbours_there_Å": "O 1.86, O 1.91, O 1.93", "guest_moves_Å": 2.6, "film's_largest_move_Å": 0.5, "lesser_sites_passed": 1}, {"top_eV": 1.22, "top_is": "a site with next to no barrier beside it", "neighbours_at_the_top_Å": "O 1.92, O 1.98, O 2.08, O 2.14", "next_site_eV": 0.67, "neighbours_there_Å": "O 1.87, O 1.91, O 2.06, O 2.16, O 2.50", "guest_moves_Å": 2.1, "film's_largest_move_Å": 0.6, "lesser_sites_passed": 5}, {"top_eV": 1.59, "neighbours_at_the_top_Å": "O 1.81, O 1.83, O 1.90, O 2.16", "next_site_eV": 1.17, "neighbours_there_Å": "O 1.86, O 1.98, O 2.01, O 2.05, O 2.16, O 2.57", "guest_moves_Å": 2.4, "film's_largest_move_Å": 0.6}], "film's_bonds_changed_at_the_end": {"broken": {"Ta–O": 1}, "made": {"Ta–O": 1}}, "lasting_change_in_the_film_eV": 0.0}}, "cell 3": {"search": "155 pulls and 16 bands met 66 sites and 15 converged saddles, in 5,444 force calls, of which the last 4,044 gained little or nothing.", "barrier_eV": {"r²SCAN": 1.7, "r²SCAN+rVV10": 1.7, "PBEsol": 1.58, "HSE06": 1.73, "DD-PBE0": 1.72}, "r²SCAN": {"lowest_site": {"film's_bonds_changed": "none", "neighbours_Å": "O 1.85, O 1.89, O 2.12, O 2.19, O 2.21", "guest's_Bader_charge_e": 1.28, "cell's_moment_μB": 1.0, "guest's_Hirshfeld_moment_μB": 0.69, "highest_filled_level": {"over_the_film's_valence_edge_eV": -0.06, "share_on_the_guest": 0.61}, "lowest_empty_level": {"over_the_film's_valence_edge_eV": 1.79, "share_on_the_guest": 0.66}, "film's_strain_energy_eV": 1.83, "atoms_within_3.6_Å_of_the_guest_xyz": "O -0.38 -1.44 -1.10; O -0.03 1.13 1.51; O -0.83 1.15 -1.58; O 2.15 -0.36 0.08; O -1.82 -0.87 0.91; O 1.71 2.02 -0.93; Ta -1.33 0.01 2.55; O 0.22 -1.39 2.54; O 1.46 -0.26 -2.65; Ta -2.39 -2.11 -0.43; Ta 0.73 1.74 -2.65; Ta 0.62 -2.06 -2.58; Ta 3.03 1.57 0.25; O -2.93 -0.80 -1.87; O 2.62 1.29 2.08; Ta 2.97 -2.00 0.36"}, "highest_top": {"distance_from_the_lowest_site_Å": 5.4, "film's_bonds_changed_since_then": "none", "neighbours_Å": "O 1.98, O 2.08, O 2.11, O 2.14, O 2.33", "guest's_Bader_charge_e": 1.22, "cell's_moment_μB": 1.0, "guest's_Hirshfeld_moment_μB": 0.65, "lowest_empty_level": {"over_the_film's_valence_edge_eV": 0.99, "share_on_the_guest": 0.63}, "film's_strain_energy_eV": 2.59, "atoms_within_3.6_Å_of_the_guest_xyz": "O -0.14 -0.82 -1.80; O -0.63 1.71 1.00; O -2.05 -0.32 0.36; O 2.08 -0.46 -0.18; O -0.69 1.56 -1.60; Ta -2.32 1.49 -0.40; O 1.09 -2.68 -0.02; O 0.39 -1.76 2.47; Ta 1.56 -2.00 -1.77; Ta -1.37 0.07 -3.05; Ta 2.21 -2.06 1.45; Ta 0.52 2.54 2.36; O -2.94 0.57 -1.92; O 2.23 2.35 1.52; O 2.63 -0.50 2.40"}, "hops": [{"top_eV": 0.7, "neighbours_at_the_top_Å": "O 1.81, O 1.82, O 1.95", "next_site_eV": 0.27, "neighbours_there_Å": "O 1.88, O 1.92, O 1.92, O 2.01", "guest_moves_Å": 2.2, "film's_largest_move_Å": 0.5, "lesser_sites_passed": 1}, {"top_eV": 1.46, "top_is": "the highest point of a pull or a band, as no saddle converged", "neighbours_at_the_top_Å": "O 1.87, O 1.88, O 1.89, O 2.42", "next_site_eV": 0.9, "neighbours_there_Å": "O 1.89, O 1.90, O 1.92, O 1.93", "guest_moves_Å": 2.2, "film's_largest_move_Å": 0.5}, {"top_eV": 1.47, "neighbours_at_the_top_Å": "O 1.85, O 1.91, O 2.14, O 2.16, O 2.47", "next_site_eV": 0.92, "neighbours_there_Å": "O 1.83, O 1.87, O 1.93", "guest_moves_Å": 1.4, "film's_largest_move_Å": 0.8}, {"top_eV": 1.7, "neighbours_at_the_top_Å": "O 1.98, O 2.08, O 2.11, O 2.14, O 2.33", "next_site_eV": 0.51, "neighbours_there_Å": "O 1.89, O 1.93, O 2.05, O 2.10", "guest_moves_Å": 2.6, "film's_largest_move_Å": 0.6}, {"top_eV": 0.98, "neighbours_at_the_top_Å": "O 1.83, O 1.94, O 2.10, O 2.24, O 2.44", "next_site_eV": 0.47, "neighbours_there_Å": "O 1.93, O 1.95, O 2.00, O 2.01, O 2.38", "guest_moves_Å": 1.9, "film's_largest_move_Å": 0.4, "lesser_sites_passed": 1}, {"top_eV": 1.33, "neighbours_at_the_top_Å": "O 1.90, O 1.93, O 1.97, O 2.30", "next_site_eV": 1.25, "neighbours_there_Å": "O 1.90, O 1.93, O 1.96, O 2.32", "guest_moves_Å": 3.7, "film's_largest_move_Å": 0.8, "lesser_sites_passed": 3}], "film's_bonds_changed_at_the_end": {"broken": {"Ta–O": 1}}, "lasting_change_in_the_film_eV": 0.0}}}, "doubts": ["Some of these results are doubtful; see the notes after them."], "notes_on_the_results": {"doubts": ["In cell 2 a clearly lower chain goes 9.5 Å, so the barrier depends much on the distance that is asked."]}, "run_times": ["further relaxations at one charge, in r²SCAN at the searches' cutoff, in our DFT code, 3 runs (106 atoms): 106 to 148 s each on one H200.", "a stretch of the search for hops, in r²SCAN at the searches' cutoff, in our DFT code, 3 runs (106 atoms): 1,171 to 2,348 s each on one H200.", "bands that could complete a lower chain, in r²SCAN at the searches' cutoff, in our DFT code, 3 runs (106 atoms): 41 to 91 s each on one H100.", "single points in r²SCAN, with the search for lower states, in our DFT code, 9 runs (105 to 106 atoms): 129 to 708 s each on 8 vCPUs (AMD EPYC).", "single points in r²SCAN, then r²SCAN+rVV10, then PBEsol, with the search for lower states, in our DFT code, 7 runs (106 atoms): 200 to 356 s each on 8 vCPUs (AMD EPYC).", "single points in HSE06, then DD-PBE0, with the search for lower states, in our DFT code, 7 runs (106 atoms): 28 to 72 s each on one H200.", "relaxations of the film with the guest taken out, in r²SCAN at the searches' cutoff, in our DFT code, 3 runs (105 atoms): 130 to 146 s each on 4 vCPUs (AMD EPYC)."]}